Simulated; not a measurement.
{"formula": "ZrTiS6", "space_group": "Pm", "property": "second-order optical susceptibility", "method": {"name": "r²SCAN perturbation theory to third order, for the electrons at low frequency with the ions held, on the structure from r²SCAN+rVV10", "program": "The DFT code, with our own scripts for the figures over directions", "known_error": "In our tests on CdTe, ZnGeP₂, GaAs and ZnO, whose gaps in r²SCAN are under 1.5 eV, the largest entries were 1.2, 1.2, 1.35 and 3.2 times those measured with infrared light (ZnO's by Zu et al., arXiv:2304.14532), and a smaller entry was far rougher."}, "notes": ["The response has local fields but no excitons, and keeps r²SCAN's own gap, which is about 0.9 eV on its k-mesh, though a mesh can miss the band edges.", "d is half of χ⁽²⁾, in Voigt's notation with x along a, y along b and z normal to both. Symmetry, and Kleinman's at low frequency, gives the entries that aren't listed, and all change sign in the inverted crystal.", "A powder's d is Kurtz and Perry's root mean square over orientations, which ignores phase matching. The largest d is a size, without its sign."], "caution": "The crystal's structure or ground state is in some doubt; see the notes after the results.", "values": {"powder_d_pm_per_V": 16.1, "largest_d_with_pump_and_harmonic_polarised_alike_pm_per_V": 20.2, "light_polarised_for_that_d": "at θ = 60° from z and φ = 99° from x", "d_pm_per_V": {"d32": 19.7, "d33": -17.4, "d31": 13.7, "d11": -3.29, "d12": -1.13, "d13": 0.14}, "refractive_indices_for_light_polarised": {"along z": 2.432, "along a": 2.902, "along b": 3.219}, "miller_ratio_pm_per_V": 0.043}, "structure": {"cell": {"a": 5.079, "b": 3.523, "c": 8.921, "beta": 97.37}, "sites": [["Zr", "1a", 0, 0, 0], ["Ti", "1b", 0.4313, 0.5, 0.6927], ["S", "1a", 0.1923, 0, 0.528], ["S", "1a", 0.476, 0, 0.8923], ["S", "1a", 0.5917, 0, 0.5251], ["S", "1b", 0.248, 0.5, 0.1791], ["S", "1b", 0.8409, 0.5, 0.1833], ["S", "1b", 0.9517, 0.5, 0.7878]], "relaxed_in": "r²SCAN+rVV10", "starting_structure": "a calculated one from the Materials Project"}, "ground_state": {"method": "r²SCAN+rVV10", "program": "dft", "energy_above_hull_meV_per_atom": 17, "magnetic_order": "none"}, "notes_on_the_results": {"notes": ["Miller's ratio is the powder's d over the cube of the mean linear susceptibility. The run bounds its own numerical error at 0.01 pm/V in an entry of d.", "The remaining notes are on the crystal's structure and ground state.", "At its size, the gap in r²SCAN+rVV10 is typically 20 to 40% too narrow, by our tests, and can be under half the real one."]}, "run_times": {"this_property": ["r²SCAN DFPT Raman tensors and χ⁽²⁾ with their ground state (8 atoms, 105 k-points, 480-point k-mesh for the density and further k-points of its own for the field's response): 5.0 min on 16 vCPUs (AMD EPYC)."]}}